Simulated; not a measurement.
{"formula": "Mg(SH)I", "space_group": "P6_3mc", "property": "spin–orbit splittings at the band edges", "method": {"name": "r²SCAN with spin–orbit coupling", "program": "dft", "known_error": "In our tests on 11 semiconductors with no atom heavier than tellurium, r²SCAN's split-off energies were typically 5% under the measured ones (in Carrier and Wei, arXiv:cond-mat/0403409), while its gaps are usually too narrow, and its spin splittings have had only one test against measurement (Sakano et al., arXiv:1205.3005)."}, "notes": ["The bands, and so the gap, were made self-consistent with spin–orbit coupling, with no atom moved.", "The remaining notes are on the crystal's structure and ground state.", "The gap in r²SCAN+rVV10 is typically 20 to 30% too narrow, by our tests.", "With spin–orbit coupling a gap in r²SCAN+rVV10 is usually too narrow, so it needn't be nearer the real one than the gap without."], "structure": {"cell": {"a": 4.053, "c": 12.774}, "sites": [["Mg", "2b", "1/3", "2/3", 0], ["H", "2a", 0, 0, 0.1879], ["S", "2a", 0, 0, 0.0825], ["I", "2b", "1/3", "2/3", 0.3551]], "relaxed_in": "r²SCAN+rVV10", "starting_structure": "a calculated one, made by putting other elements into a structure from the Materials Project or the Crystallography Open Database and relaxing it with the learned potential PET-OMat"}, "values": {"r²SCAN_gap_without_the_coupling_eV": 3.9, "r²SCAN_gap_with_the_coupling_eV": 3.55, "valence_top_at": "Γ", "conduction_bottom_at": "M", "valence_spin_splitting_meV": 0, "valence_spin_splitting_coefficient_α_eV_Å": "under 0.05", "conduction_spin_splitting_meV": 0, "conduction_spin_splitting_coefficient_α_eV_Å": 0.13}, "ground_state": {"method": "r²SCAN+rVV10", "program": "dft", "energy_above_hull_meV_per_atom": 20, "magnetic_order": "none"}, "notes_on_the_results": {"notes": ["Without the coupling, neither edge is a threefold level that lies clear of the other bands, so no split-off energy is given.", "Spins at the valence edge: the band's two branches lie within 1 meV of each other. Near Γ they have no splitting that is linear in k, or one with a coefficient under 0.05 eV Å.", "Spins at the conduction edge: the band's two branches lie within 1 meV of each other. Near M they part by 2αk, with a linear coefficient α of 0.13 eV Å along [2 1 0] and next to nothing across it. The spins keep mostly to one axis, along [0 1 0]. Their component along it makes up 99% of their squared length, with each direction of k weighted by its splitting squared. The points that are equivalent to it, or nearly, have other axes, and over them all the share is 50%. Rashba's pattern makes up 42% of the spins' squared length, with the same weights."]}, "run_times": {"this_property": ["r²SCAN single point, 2 runs (8 atoms): 6 s (72 k-points) and 13 s (243 k-points) on 4 vCPUs.", "r²SCAN single point with band energies, 2 runs (8 atoms, 72 k-points): 11 s (bands at 49 k-points) and 17 s (bands at 8 k-points) on 4 vCPUs (Intel Xeon).", "r²SCAN+SOC single point with band energies (8 atoms, 72 k-points, with a search for the band edges over many further k-points): 14 s on 16 vCPUs (AMD EPYC).", "Together these used 6.9 vCPU-minutes."]}}